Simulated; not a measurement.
{"title": "HBr breaking the Ge–Ge dimer bond of (*Ge)₂(*GeH)Ge(SH), on Ge(100)-(2×1), with one SH and one H on each dimer, and every SH on the same side of the row, at site 2", "sort": "cleavage of a dimer bond", "process": "chemical etching, by neutral molecules or atoms in a vacuum, with no ions, light or solvent", "equation": "(*Ge)₂(*GeH)Ge(SH) + HBr(g) → (*Ge)₂GeBr(SH) + *GeH₂", "notation": "A star marks an atom that is bound to the rest of the solid, a dot a dangling bond, and (g) one molecule or atom in the gas.", "surface": "Ge(100)-(2×1), with one SH and one H on each dimer, and every SH on the same side of the row.", "molecules": ["HBr, hydrogen bromide"], "series": [{"series": "A molecule breaks one of a surface atom's bonds (the proton's relay: none; the surface: Ge(100)-(2×1), with one SH and one H on each dimer, and every SH on the same side of the row; the site: 2; the bond: to *GeH (a dimer bond); the atom's end groups: (SH); the atom's bonds to the solid: 3)", "what_changes": "the etchant", "here": "HBr"}, {"series": "A molecule breaks one of a surface atom's bonds (the etchant: HBr; the proton's relay: none; the surface: Ge(100)-(2×1), with one SH and one H on each dimer, and every SH on the same side of the row; the site: 2; the atom's end groups: (SH); the atom's bonds to the solid: 3; the kind of bond: one to the solid)", "what_changes": "the bond", "here": "to *GeH (a dimer bond)"}, {"series": "A molecule breaks one of a surface atom's bonds (the etchant: HBr; the proton's relay: none; the atom's end groups: (SH); the atom's bonds to the solid: 3; the kind of bond: one to the solid)", "what_changes": "the surface and its site, and where an atom has unlike bonds the one that breaks", "here": "Ge(100)-(2×1), with one SH and one H on each dimer, and every SH on the same side of the row; site 2; (*Ge)₂(*GeH)Ge(SH); bond to *GeH (a dimer bond)"}], "method": {"slab": "The slab was cut from the bulk crystal, with 7 atomic layers and an H-capped back. The lowest 2 layers and their H are held. The best arrangements from annealing with the learned potential PET-MAD-S were at most 0.01 eV lower in DFT. For this record DFT relaxed all but the 32 held atoms of the slab's 84 (Ge₅₆H₂₄S₄), in a periodic cell of 11.31 by 11.31 Å at 90° (1.28 nm²) that is 27.5 Å high.", "dft": "Plane-wave PAW DFT, with a cutoff of 510 eV (around which the plane waves fade out), a 2×2 mesh of k-points shifted from Γ by 0.5 and 0.5 of a step, Gaussian smearing of 0.01 eV and a dipole correction. Each gas is one molecule in a box, at the same cutoff. Structures were converged on r²SCAN+rVV10's own forces, to 0.03 eV/Å unless a doubt says otherwise, by our optimiser, in which a learned potential only chooses the next point. Each energy is then a single point with a search for lower electronic states, magnetic ones included. The values in HSE06-D3(BJ), rev-vdW-DF2, RPBE and ωB97M-V are such single points on r²SCAN+rVV10's structures, and not those methods' own minima or saddles. RPBE has no dispersion term, so can put a state that dispersion binds, as it does a large adsorbed molecule, far too high. The values on a finer k-mesh are single points on the same structures.", "search": "Paths were searched with the potential PET-MAD (PET-MAD-S 1.6, learned from r²SCAN without spin), with D3(BJ) added. From 1 choice of reacting atoms it relaxed 97 poses with the bonds half made, tried to climb from 4 of them to saddles, and drove the bonds from 10 other starts, and found 9 paths, repeats included. 4 of the lowest paths were then tried in DFT. The record gives one that runs downhill from the gas if there is one, and otherwise the lowest, preferring those without side reactions. Each saddle has a negative curvature in DFT, and was followed down on both sides. A lower path, or another reaction altogether, may exist. Any barrier between the gas and the path's start wasn't searched for in DFT. Beside those counts, a second search from 24 new starts, with another learned potential, offered DFT two further paths. The lowest product was also sought by a second search, from new starts.", "zero_point_terms": "They are harmonic, from the vibrations of 11 atoms at and around the reacting bonds, with all the others held.", "warnings": "The optimiser's points go through the program's interface for dynamics, which can warn of a trajectory's energy whenever the search jumps to an unrelated structure. A real change of electronic state at a given structure shows against its single point, and is then listed as a doubt."}, "known_errors": ["Where 17 saddles from the same search were set against experiments, mostly for small molecules on silicon and metals, r²SCAN+rVV10's energy from the gas was off by 0.38 eV on average (70% of their mean size), and too low in 16. Against seven measured activation energies of eliminations from silanes, halodisilanes and germanes in the gas, r²SCAN+rVV10 with zero-point terms was off by 0.18 eV on average (8%), and missed our mark on the changes between like reactions (0.28 eV off, or about 100% of their mean size). On those molecules ωB97M-V (7%) and CCSD(T) (5%) met our marks. The highest step of one atom's removal didn't predict the measured activation energies of eight whole etches of Si and SiO₂, and missed our mark. Three of those, all by halogens or their atoms, had a stage for which no path to a stable product was found, and the other five were off by 0.8 eV on average (about 80%).", "In a random 44 steps with a whole barrier, a harder search from another seed moved that by a mean 0.04 eV (3%), and lowered no highest saddle by over 0.05 eV, but in two it found only a barrier 0.3 or 0.5 eV (5 or 48%) higher. Of eight with a partial or stray path, it lowered one by 1.05 eV (75% of those barriers' mean). Of 11 with no barrier, it gave a saddle in one. ", "Energies are electronic ones, extrapolated to no smearing, with no zero-point, thermal or entropy terms and no spin–orbit coupling. They hold for this slab and coverage, and the slab's size wasn't varied for this case."], "doubts": ["Some of these results are doubtful; see the notes after them."], "reacting_bonds": {"mechanism_searched": "The reacting Ge atom gains Br, and the Ge atom from which it parts gains H.", "site_and_mechanism": "directly", "bonds_to_form": ["Ge49–Br85", "Ge52–H86"], "bonds_to_break": ["Br85–H86", "Ge49–Ge52"]}, "outcome": "One saddle was found on the path.", "values": [{"quantity": "barrier", "definition": "The energy of the saddle less that of the adsorbed complex. The path itself starts 0.20 eV above the latter, and no barrier between those two was calculated.", "eV": {"r²SCAN+rVV10": 1.21, "HSE06-D3(BJ)": 1.31, "rev-vdW-DF2": 1.14, "RPBE": 1.45, "ωB97M-V": 1.43, "r²SCAN+rVV10 on a finer k-mesh": 1.21}, "agreement": "The slab's 4 methods with dispersion span 0.29 eV, or 24% of r²SCAN+rVV10's value.", "zero_point_term_to_add_eV": {"r²SCAN+rVV10": -0.07}}, {"quantity": "saddle's energy from the gas", "definition": "The energy of the saddle less that of the reactants apart. It's negative where the saddle lies below the gas's level.", "eV": {"r²SCAN+rVV10": 0.85, "HSE06-D3(BJ)": 0.91, "rev-vdW-DF2": 0.8, "RPBE": 1.45, "ωB97M-V": 1.18, "r²SCAN+rVV10 on a finer k-mesh": 0.86}, "agreement": "The slab's 4 methods with dispersion agree on the sign, and span 0.38 eV, or 45% of r²SCAN+rVV10's value. RPBE, without dispersion, has the same sign as r²SCAN+rVV10.", "zero_point_term_to_add_eV": {"r²SCAN+rVV10": -0.03}}, {"quantity": "reverse barrier", "definition": "The energy of the saddle less that of the path's end.", "eV": {"r²SCAN+rVV10": 0.93, "HSE06-D3(BJ)": 1.03, "rev-vdW-DF2": 0.81, "RPBE": 0.74, "ωB97M-V": 1.26, "r²SCAN+rVV10 on a finer k-mesh": 0.93}, "agreement": "The slab's 4 methods with dispersion span 0.45 eV, or 48% of r²SCAN+rVV10's value.", "zero_point_term_to_add_eV": {"r²SCAN+rVV10": -0.09}}, {"quantity": "adsorption energy", "definition": "The energy of the adsorbed complex less that of the reactants apart. It's negative where the gas binds, before it reacts. Only places near the reacting sites were searched.", "eV": {"r²SCAN+rVV10": -0.36, "HSE06-D3(BJ)": -0.4, "rev-vdW-DF2": -0.34, "RPBE": 0.0, "ωB97M-V": -0.25, "r²SCAN+rVV10 on a finer k-mesh": -0.36}, "agreement": "The slab's 4 methods with dispersion agree on the sign, and span 0.15 eV, or 42% of r²SCAN+rVV10's value.", "zero_point_term_to_add_eV": {"r²SCAN+rVV10": 0.04}}, {"quantity": "reaction energy", "definition": "The energy of the path's end less that of the reactants apart. It's negative where the step releases energy. The product is the minimum in which this path ends, and may not be the lowest.", "eV": {"r²SCAN+rVV10": -0.08, "HSE06-D3(BJ)": -0.12, "rev-vdW-DF2": -0.02, "RPBE": 0.71, "ωB97M-V": -0.08, "r²SCAN+rVV10 on a finer k-mesh": -0.07}, "agreement": "The slab's 4 methods with dispersion agree on the sign, and span 0.10 eV. RPBE, without dispersion, has the opposite sign to r²SCAN+rVV10.", "zero_point_term_to_add_eV": {"r²SCAN+rVV10": 0.06}}, {"quantity": "reaction energy to the lowest product found", "definition": "The same equation's energy, to the lowest product of a separate search over sites and conformers, which a learned potential proposed and DFT relaxed. No path to that product was calculated. This case's series take this value. Its route or site: directly. In it Ge49 is bonded to S73, Br85, Ge42 and Ge41; Ge52 is bonded to H86, H78, Ge44 and Ge45; Br85 is bonded to Ge49; H86 is bonded to Ge52.", "eV": {"r²SCAN+rVV10": -0.52, "HSE06-D3(BJ)": -0.6, "rev-vdW-DF2": -0.4, "RPBE": 0.35, "ωB97M-V": -0.65, "r²SCAN+rVV10 on a finer k-mesh": -0.51}, "agreement": "The slab's 4 methods with dispersion agree on the sign, and span 0.25 eV, or 48% of r²SCAN+rVV10's value. RPBE, without dispersion, has the opposite sign to r²SCAN+rVV10."}], "rate_constants": {"about": "log₁₀ of rates in s⁻¹ over one saddle at one site, by harmonic transition-state theory. Each takes its method's energies, and r²SCAN+rVV10's quantum vibrations of the atoms that the zero-point terms cover, with those under 50 cm⁻¹ raised to that. The spread is that of the methods with dispersion. It isn't the whole error, since tunnelling, other paths, anharmonic motion and the other atoms' entropy are left out. None is given where a barrier is too low for the theory, or from a molecule that the method binds by under 3kT. They haven't been checked against measurements, and aren't rates of growth or etching.", "tables": [{"of": "From the gas over the saddle. It's for a free site and an ideal gas at 1 Torr, and holds while adsorbed molecules mostly desorb again. None is given where they would mostly fill the site.", "rates": [{"celsius": 25, "log10_per_second": {"r²SCAN+rVV10": -11.3, "HSE06-D3(BJ)": -12.3, "rev-vdW-DF2": -10.3, "RPBE": -21.3, "ωB97M-V": -16.8}, "spread_in_decades": 6.5}, {"celsius": 250, "log10_per_second": {"r²SCAN+rVV10": -5.2, "HSE06-D3(BJ)": -5.8, "rev-vdW-DF2": -4.7, "RPBE": -11.0, "ωB97M-V": -8.4}, "spread_in_decades": 3.7}, {"celsius": 600, "log10_per_second": {"r²SCAN+rVV10": -1.9, "HSE06-D3(BJ)": -2.2, "rev-vdW-DF2": -1.5, "RPBE": -5.3, "ωB97M-V": -3.8}, "spread_in_decades": 2.3}]}, {"of": "From the adsorbed complex over the saddle. The molecule can desorb instead, so this doesn't rank gases by how readily they react.", "rates": [{"celsius": 25, "log10_per_second": {"r²SCAN+rVV10": -6.7, "HSE06-D3(BJ)": -8.4, "rev-vdW-DF2": -5.5, "RPBE": null, "ωB97M-V": -10.4}, "spread_in_decades": 4.9}, {"celsius": 250, "log10_per_second": {"r²SCAN+rVV10": 1.7, "HSE06-D3(BJ)": 0.8, "rev-vdW-DF2": 2.4, "RPBE": null, "ωB97M-V": -0.4}, "spread_in_decades": 2.8}, {"celsius": 600, "log10_per_second": {"r²SCAN+rVV10": 6.3, "HSE06-D3(BJ)": 5.7, "rev-vdW-DF2": 6.7, "RPBE": null, "ωB97M-V": null}}]}, {"of": "Backwards from the path's end over the saddle.", "rates": [{"celsius": 25, "log10_per_second": {"r²SCAN+rVV10": -1.7, "HSE06-D3(BJ)": -3.5, "rev-vdW-DF2": 0.3, "RPBE": 1.5, "ωB97M-V": -7.2}, "spread_in_decades": 7.5}, {"celsius": 250, "log10_per_second": {"r²SCAN+rVV10": 4.5, "HSE06-D3(BJ)": 3.6, "rev-vdW-DF2": 5.7, "RPBE": 6.4, "ωB97M-V": 1.4}, "spread_in_decades": 4.3}, {"celsius": 600, "log10_per_second": {"r²SCAN+rVV10": 7.9, "HSE06-D3(BJ)": 7.3, "rev-vdW-DF2": 8.6, "RPBE": 9.0, "ωB97M-V": 6.0}, "spread_in_decades": 2.6}]}]}, "states": {"about": "All of these are r²SCAN+rVV10's, unless a key names another method. An atom's number is its place in the cell, and a bonded neighbour is any atom within about 1.3 times the sum of the covalent radii, which at a saddle can be a mere contact. Energies count from the surface before the step, with any arriving gas far away. An imaginary wavenumber is from DFT's curvature along a direction that the optimiser's model gave, so its size is a lower limit. Stiff vibrations are the harmonic ones above 1300 cm⁻¹, of the atoms around the reacting bonds alone. Bader's charges are left out where their basins were doubtful, and on a slab with covalent bonds between like atoms, where their signs can mislead. Löwdin's are on another scale, and are too positive by the electrons that their orbitals miss, as their mean shows. A slab's gap and edges are those of the whole thin slab at its k-points, surface states and underside included, so they aren't the material's own. Those points omit Γ, so they can overstate even the slab's gap, and serve only to compare states. Where a molecule has no bound empty level, its LUMO is a state of its box. The dipole is the whole cell's, and is positive where its positive end is on top.", "in_order": [{"state": "the surface before the step", "is": "a minimum", "lengths_Å": {"Ge49–Ge52": 2.5}, "stiff_vibrations_per_cm": [2068, 2658], "bonded_neighbours_Å": {"Ge49": "S73 2.26, Ge42 2.45, Ge41 2.46, Ge52 2.50", "Ge52": "H78 1.54, Ge44 2.44, Ge45 2.44, Ge49 2.50"}, "loewdin_charges_e": {"Ge49": 0.19, "Ge52": 0.1, "mean of all atoms": 0.03}, "gap_eV": {"r²SCAN+rVV10": 1.38, "HSE06-D3(BJ)": 1.78}, "band_edges_from_the_vacuum_eV": {"r²SCAN+rVV10": {"highest_filled": -5.39, "lowest_empty": -4.02}, "HSE06-D3(BJ)": {"highest_filled": -5.61, "lowest_empty": -3.83}}, "dipole_e_Å": -0.36}, {"state": "the arriving gas", "is": "a molecule of HBr", "lengths_Å": {"Br85–H86": 1.42}, "stiff_vibrations_per_cm": [2637], "bonded_neighbours_Å": {"Br85": "H86 1.42", "H86": "Br85 1.42"}, "loewdin_charges_e": {"Br85": -0.14, "H86": 0.22, "mean of all atoms": 0.04}, "homo_lumo_gap_eV": {"r²SCAN+rVV10": 6.8, "HSE06-D3(BJ)": 7.31}}, {"state": "the adsorbed complex", "is": "a minimum off the path, the lowest that was found with the gas whole, which may lie at another site", "energy_eV": -0.36, "lengths_Å": {"Br85–H86": 1.48, "H86–S83": 2.09, "Br85–H74": 2.58}, "stiff_vibrations_per_cm": [1891, 2089, 2552], "bonded_neighbours_Å": {"H74": "S73 1.35", "S83": "H84 1.35, Ge56 2.28", "Br85": "H86 1.48", "H86": "Br85 1.48"}, "loewdin_charges_e": {"H74": 0.15, "S83": -0.15, "Br85": -0.2, "H86": 0.16, "mean of all atoms": 0.03}, "gap_eV": {"r²SCAN+rVV10": 1.38, "HSE06-D3(BJ)": 1.78}, "dipole_e_Å": -0.47}, {"state": "the path's start", "is": "a minimum", "energy_eV": -0.16, "lengths_Å": {"Ge49–Br85": 4.99, "Ge52–H86": 3.16, "Br85–H86": 1.43, "Ge49–Ge52": 2.5}}, {"state": "the saddle", "is": "a saddle", "energy_eV": 0.85, "lengths_Å": {"Ge49–Br85": 3.43, "Ge52–H86": 1.81, "Br85–H86": 2.02, "Ge49–Ge52": 3.06}, "angles_deg": {"H86–Br85–Ge49": 27, "Ge52–Ge49–Br85": 62, "Br85–H86–Ge52": 122, "Ge49–Ge52–H86": 34}, "imaginary_wavenumber_per_cm": 594, "stiff_vibrations_per_cm": [2102, 2613], "bonded_neighbours_Å": {"Ge49": "H86 1.86, S73 2.23, Ge41 2.45, Ge42 2.46", "Ge52": "H78 1.53, H86 1.81, Ge44 2.44, Ge45 2.45", "Br85": "none", "H86": "Ge52 1.81, Ge49 1.86"}, "loewdin_charges_e": {"Ge49": 0.33, "Ge52": 0.24, "Br85": -0.45, "H86": 0.05, "mean of all atoms": 0.03}, "gap_eV": {"r²SCAN+rVV10": 1.23, "HSE06-D3(BJ)": 1.66}, "dipole_e_Å": -0.69}, {"state": "the path's end", "is": "a minimum", "energy_eV": -0.08, "lengths_Å": {"Ge49–Br85": 2.41, "Ge52–H86": 1.53, "Br85–H86": 2.64, "Ge49–Ge52": 3.84}, "stiff_vibrations_per_cm": [2057, 2130, 2609], "bonded_neighbours_Å": {"Ge49": "S73 2.24, Br85 2.41, Ge42 2.47, Ge41 2.51", "Ge52": "H78 1.52, H86 1.53, Ge44 2.40, Ge45 2.42", "Br85": "Ge49 2.41", "H86": "Ge52 1.53"}, "loewdin_charges_e": {"Ge49": 0.38, "Ge52": 0.2, "Br85": -0.23, "H86": -0.08, "mean of all atoms": 0.03}, "gap_eV": {"r²SCAN+rVV10": 1.41, "HSE06-D3(BJ)": 1.83}, "dipole_e_Å": -0.49}]}, "structures": {"about": "Positions in Å of the reacting groups and the atoms that hold them, with the vacuum along +z. The minima and saddles are r²SCAN+rVV10's. The slab is periodic in its plane, so two bonded atoms may be printed a cell apart.", "the path's start": "Ge41 4.31 4.16 13.98; Ge42 7.15 7.00 13.99; Ge44 6.98 1.48 14.01; Ge45 9.83 4.33 14.03; Ge49 6.19 5.11 15.23; Ge52 7.96 3.34 15.26; S73 5.71 5.59 17.39; H78 8.28 2.96 16.72; Br85 9.30 4.99 19.13; H86 9.02 3.99 18.16", "the saddle": "Ge41 4.28 4.12 13.93; Ge42 7.18 7.03 14.03; Ge44 6.95 1.47 13.98; Ge45 9.86 4.35 14.09; Ge49 5.95 5.30 15.26; Ge52 8.12 3.14 15.32; S73 5.01 5.93 17.18; H78 8.49 2.56 16.69; Br85 8.36 5.46 17.71; H86 7.42 4.58 16.15", "the path's end": "Ge41 4.36 4.16 14.07; Ge42 7.12 7.06 14.05; Ge44 7.02 1.34 13.95; Ge45 9.89 4.29 14.01; Ge49 5.67 5.71 15.53; Ge52 8.30 2.93 15.23; S73 4.09 6.76 16.71; H78 8.73 2.49 16.62; Br85 6.93 5.34 17.55; H86 7.13 3.91 15.34"}, "notes_on_the_results": {"doubts": ["Another proposed path, which might be lower, came to nothing in DFT. A fragment took another site first."]}, "run_times": ["search for the step's paths with the learned potential PET-MAD and D3(BJ) (86 atoms): 1,365 s on 16 vCPUs (AMD EPYC).", "starts for a second search with the learned potential PET-MAD and D3(BJ) (86 atoms): 209 s on 8 vCPUs (Intel Xeon).", "searches for saddles and their ends with a learned potential, and not DFT (86 atoms): 97 s on one shared H100.", "single points on a second search's paths with the learned potential PET-MAD and D3(BJ) (86 atoms): 50 s on 4 vCPUs (AMD EPYC).", "r²SCAN+rVV10 relaxation, with the learned potential PET-MAD choosing the steps, 9 runs (84 to 86 atoms): 63 to 293 s each on 16 vCPUs (AMD EPYC, Intel Xeon).", "r²SCAN+rVV10 single point, with a search for lower electronic states, 12 runs (84 to 86 atoms): 125 to 383 s each on 16 vCPUs (AMD EPYC, Intel Xeon).", "r²SCAN+rVV10 relaxation of a molecule in the DFT code, with the learned potential PET-MAD choosing the steps (2 atoms): 11 s on 8 vCPUs (AMD EPYC).", "r²SCAN+rVV10 single point of a molecule in the DFT code, with a search for lower electronic states, 2 runs (2 atoms): 13 to 24 s each on 8 vCPUs (AMD EPYC, Intel Xeon).", "r²SCAN+rVV10 search for saddles and their ends in the DFT code, with the learned potential PET-MAD choosing the steps (86 atoms): 5,148 s on 16 vCPUs (Intel Xeon).", "search for the lowest product with the learned potential PET-MAD and D3(BJ) (86 atoms): 299 s on 16 vCPUs (AMD EPYC).", "first guesses at the step's saddles with the learned potential PET-MAD and D3(BJ) (86 atoms): 326 s on 16 vCPUs (AMD EPYC).", "relaxations with a learned potential, and not DFT (86 atoms): 64 s on one shared H100.", "checks of the proposed structures with the learned potential PET-MAD and D3(BJ) (86 atoms): 23 s on 8 vCPUs (Intel Xeon).", "rev-vdW-DF2 single point, with a search for lower electronic states, 2 runs (84 to 86 atoms): 151 to 250 s each on 16 vCPUs (Intel Xeon).", "RPBE single point, with a search for lower electronic states, 2 runs (84 to 86 atoms): 70 to 156 s each on 16 vCPUs (AMD EPYC, Intel Xeon).", "HSE06-D3(BJ) single point, with a search for lower electronic states, 2 runs (84 to 86 atoms): 883 to 1,325 s each on 16 vCPUs (AMD EPYC, Intel Xeon).", "ωB97M-V single point, with a search for lower electronic states, 2 runs (84 to 86 atoms): 2,386 to 4,375 s each on 16 vCPUs (AMD EPYC, Intel Xeon).", "r²SCAN+rVV10 single point, with a search for lower electronic states, 2 runs (84 to 86 atoms): 127 to 153 s each on 32 vCPUs (AMD EPYC).", "rev-vdW-DF2 single point of a molecule in the DFT code, with a search for lower electronic states (2 atoms): 11 s on 8 vCPUs (AMD EPYC).", "RPBE single point of a molecule in the DFT code, with a search for lower electronic states (2 atoms): 6 s on 8 vCPUs (AMD EPYC).", "HSE06-D3(BJ) single point of a molecule in the DFT code, with a search for lower electronic states (2 atoms): 15 s on 8 vCPUs (AMD EPYC).", "ωB97M-V single point of a molecule in the DFT code, with a search for lower electronic states (2 atoms): 37 s on 8 vCPUs (AMD EPYC).", "rev-vdW-DF2 single points on 3 structures in the DFT code, with a search for lower electronic states (86 atoms): 388 s on 16 vCPUs (AMD EPYC).", "RPBE single points on 3 structures in the DFT code, with a search for lower electronic states (86 atoms): 334 s on 16 vCPUs (Intel Xeon).", "HSE06-D3(BJ) single points on 3 structures in the DFT code, with a search for lower electronic states (86 atoms): 2,029 s on 16 vCPUs (AMD EPYC).", "ωB97M-V single points on 3 structures in the DFT code, with a search for lower electronic states (86 atoms): 7,917 s on 16 vCPUs (AMD EPYC).", "r²SCAN+rVV10 single points on 3 structures in the DFT code, with a search for lower electronic states (86 atoms): 430 s on 32 vCPUs (AMD EPYC).", "r²SCAN+rVV10 force constants by finite differences in the DFT code, 4 runs (84 to 86 atoms): 670 to 1,949 s each on 16 vCPUs (AMD EPYC, Intel Xeon).", "r²SCAN+rVV10 force constants by finite differences in the DFT code (2 atoms): 19 s on 8 vCPUs (AMD EPYC)."]}